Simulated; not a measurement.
{"formula": "La3Au5Zn6", "space_group": "Immm", "property": "orbital make-up of the electronic states", "method": {"name": "r²SCAN, with Löwdin's projections of the states", "program": "our DFT code", "known_error": "In our tests on 61 crystals, our DFT code and VASP agreed within 0.05 eV on a centre and 1 point on a share nine times in ten, but another choice of orbitals often changes a share by 10 to 60% of itself, and typically moves a centre by 0.1 eV, or by 0.3 for an early metal's d and 0.7 for a metal's p."}, "notes": ["Our DFT code projects the states on free atoms' orbitals, made orthogonal by Löwdin's method, and our own script averages over energy, so counts and shares are approximate.", "A shell's centre is the mean energy of the middle 80% of its filled states, over all its element's atoms, and its marks are the means around their 10% and 90% points. Its count includes its share of the bonds, so a formally empty shell has one too.", "In our tests against measurement (in arXiv:1505.05245 and arXiv:2007.11150), r²SCAN put the d states of Zn and Cd 1.6 to 3.2 eV too high.", "Energies are from the Fermi level, and states are counted down to −12 eV, or −17 for La 5d and Zn 3d. A shell may have gaps between its marks, so its centre is a mean and needn't be a level. Weight in a distant band can pull a mark far out, and the centre too.", "Densities of states are of both spins, and are converged to about 5%, except beside narrow peaks and in dips. Those at the Fermi level are averaged over about 0.1 eV, so beside a steep edge they take in its tail.", "The d shell of La is wide enough to take in part of the neighbours' states, so its weight in the filled states and at the Fermi level can be too high.", "The f shell of La is empty in the free atom, so its count is mixed in from other states, and its weight in the filled states and at the Fermi level depends much on the projection.", "These states are calculated without spin–orbit coupling, which would split Au 5d."], "caution": "Some of these results are doubtful; see the notes after them.", "values": {"filled_shells": {"La 5d": {"electrons_per_atom": 2.6, "centre_eV": -2.52, "lower_mark_eV": -6.5, "upper_mark_eV": -0.3}, "La 4f": {"electrons_per_atom": 0.2, "centre_eV": -1.89, "lower_mark_eV": -5.7, "upper_mark_eV": -0.2}, "Au 5d": {"electrons_per_atom": 9.7, "centre_eV": -4.92, "lower_mark_eV": -6.3, "upper_mark_eV": -3.9}, "Zn 3d": {"electrons_per_atom": 10.0, "centre_eV": -7.5, "lower_mark_eV": -7.8, "upper_mark_eV": -6.8}}, "states_at_the_fermi_level_per_eV_per_atom": 0.46, "mean_states_per_eV_per_atom_in_ranges_from_the_fermi_level": {"−1.5 to 0 eV": 0.42, "−0.3 to 0 eV": 0.52, "0 to 0.3 eV": 0.42, "0 to 1.5 eV": 0.53}, "shares_at_the_fermi_level_percent": {"La 5d": 43, "La 4f": 6, "Au 5d": 4, "Zn 3d": 1, "the rest": 46}, "states_at_the_fermi_level_per_eV_per_atom_of_its_element": {"La 5d": 0.94, "La 4f": 0.12, "Au 5d": 0.056, "Zn 3d": 0.007}}, "structure": {"cell": {"a": 4.463, "b": 9.501, "c": 13.306}, "sites": [["La", "2a", 0, 0, 0], ["La", "4i", 0, 0, 0.2922], ["Au", "2d", 0.5, 0, 0.5], ["Au", "8l", 0, 0.3497, 0.3437], ["Zn", "4h", 0, 0.1792, 0.5], ["Zn", "8l", 0, 0.2916, 0.1331]], "relaxed_in": "r²SCAN", "starting_structure": "a guess, made by putting other elements into another crystal's structure, and relaxing or resizing it with learned potentials"}, "ground_state": {"method": "r²SCAN", "program": "our DFT code", "energy_above_hull_meV_per_atom": 0, "magnetic_order": "none"}, "notes_on_the_results": {"notes": ["Within 1.5 eV of the Fermi level the density of states, per eV and atom and averaged over about 0.1 eV, is highest (0.61) at +0.80 eV. Within 1.5 eV of the Fermi level it is lowest (0.26) at the lower end of that range.", "The rest of the states lies in shells that aren't named, such as most elements' outer s, or in no orbital, as between the atoms. At the Fermi level it is so large that the named shells are a poor description. Most metals' empty p shells aren't projected on, so their neighbours' counts and shares take in part of that weight."]}, "run_times": {"this_property": ["Our DFT code, r²SCAN single point with density of states (14 atoms, 9×9×9 k-mesh, 16×16×16 k-mesh for the density of states): 2.4 min on 16 vCPUs (AMD EPYC)."]}}